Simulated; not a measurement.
{"formula": "Sr6YAl(BO3)6", "space_group": "R-3", "property": "point defect", "of": {"defect": "interstitial H"}, "method": {"name": "r²SCAN supercell at one k-point, searched from several starting structures in PBEsol, corrected for its size, and set against HSE06's band edges", "program": "VASP 6.6.1, with our DFT code for the band edges and the permittivity, and pydefect 0.10.1 for the correction"}, "notes": ["Charges from +1 to −1 were calculated, in a supercell of 128 atoms whose images lie 12.2 Å apart. There, at one mean-value k-point, away from Γ, VASP relaxed eleven defect structures with PBEsol, and then, with r²SCAN, the best at each charge that the defect held. A relaxation stops, often at its first step in the second functional, once it is predicted to gain under 4 meV more in the first or 8 meV in the second, and that gain is counted. One that runs out of steps may have up to 50 meV left. The size correction (after Kumagai and Oba) uses a static permittivity of 10.1 to 10.4 by axis.", "Only its likeliest places were calculated, so a lower one may have been missed. Only the nearest neighbours are listed, so longer bonds may be left out.", "The remaining notes are on the crystal's structure and ground state.", "The gap in r²SCAN is typically 20 to 30% too narrow, by our tests."], "caution": "Some of these results are doubtful; see the notes after them.", "structure": {"cell": {"a": 12.164, "c": 9.089}, "sites": [["Sr", "18f", 0.042, 0.4725, 0.3045], ["Y", "3a", 0, 0, 0], ["Al", "3b", 0, 0, 0.5], ["B", "18f", 0.0573, 0.1901, 0.244], ["O", "18f", 0.0088, 0.2633, 0.195], ["O", "18f", 0.0312, 0.8701, 0.151], ["O", "18f", 0.0413, 0.1494, 0.3884]], "relaxed_in": "r²SCAN", "starting_structure": "a calculated one from the Materials Cloud three-dimensional crystals database, as copied in the data set Massive Atomic Diversity"}, "values": {"stable_charges": null, "transition_levels": null, "formation_energy_with_fermi_level_at_valence_band_top_eV": null, "formation_energy_with_fermi_level_in_mid_gap_eV": null}, "ground_state": {"method": "r²SCAN", "program": "our DFT code", "energy_above_hull_meV_per_atom": 0, "magnetic_order": "none"}, "notes_on_the_results": {"notes": ["The band edges are HSE06's, by our DFT code, 6.8 eV apart. Aligned by the mean electrostatic potential, HSE06's valence-band top lies 0.85 eV below r²SCAN's, and its conduction-band bottom 0.22 eV above r²SCAN's, whose gap is 5.75 eV with the supercell's settings. Unless it is said below, a deep level stays put while those edges move, so its depth changes by that edge's shift.", "The defect's levels aren't settled, since at a charge of +1 a run didn't finish or didn't settle.", "The study goes on without counting those runs of the defect, so none of the numbers below is settled. As the Fermi level rises through the gap, the defect's charge goes from +1 to −1. (+1/−1) lies 3.72 eV above the valence-band top and 3.10 eV below the conduction-band bottom. It takes more than one electron at once (negative U), and there the charge 0 lies 1.30 eV higher. A missing state could only deepen the acceptor level.", "At a charge of +1, it has 1 O at 1.00 Å. At a charge of −1, it has 1 B at 1.28 Å.", "Formation energy, not settled: 1.76 eV with the Fermi level in mid-gap (−1.65 eV at the valence-band top and −1.02 eV at the conduction-band bottom), under the conditions of growth that favour the defect most, with a chemical potential, counted from the element at 0 K, of −0.71 eV for H, in equilibrium with H₂ gas at 1000 K and 1 bar. Steam and other gaseous compounds are counted only as solids at 0 K, so in a crystal that hydrogen reduces easily the true energy is higher. Where the energy is below zero, the defect would form until it had moved the Fermi level. From H₂ gas at 1000 K and 1 bar, whatever else that would form, H⁺ costs −1.65 eV with the Fermi level at the valence-band top.", "At a charge of +1 at least one starting structure didn't settle, or rearranged the whole cell, and is left out."], "on_the_method": {"known_error": "This sort of defect wasn't checked systematically, but donors' levels deeper than 0.1 eV were 0.4 eV from measured ones on average, and anion vacancies' 0.6 eV; formation energies were 0.5 eV off for Schottky and Frenkel pairs, nearly all in halides, and a like calculation of neutral oxygen vacancies was 0.8 eV off."}}, "run_times": {"this_property": ["Our DFT code, r²SCAN single point (32 atoms, 3×3×3 k-mesh): 13 s on 4 vCPUs (AMD EPYC).", "Our DFT code, HSE06 single point with band energies (32 atoms, 3×3×3 k-mesh, bands at 1 k-point): 1.7 min on 16 vCPUs (Intel Xeon).", "Our DFT code, r²SCAN single point with band energies (32 atoms, 4×4×4 k-mesh, bands at 4 k-points): 12 s on 16 vCPUs (Intel Xeon).", "Our DFT code, r²SCAN DFPT Γ-point phonons, permittivity and Born charges with their ground state (32 atoms, 3×3×3 k-mesh, further k-points of its own for the field's response): 59 s on 16 vCPUs (AMD EPYC).", "pydefect, finite-size charge corrections, 11 runs: 2 to 3 s each on 4 vCPUs, summing to 24 s.", "Its runs, timed or not, include those on the perfect crystal, and any on an element, but not those behind its hull of competing phases."]}}